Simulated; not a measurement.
{"material": "amorphous SiO₂/largely crystalline HfO₂ with an oxide layer of 75% Ti and 25% Mg", "family": "dipole layers between amorphous silica and largely crystalline hafnia", "design": {"dopant": "Mg", "codopant": "Ti", "share": 75}, "added_cations_1e14_per_cm2": {"Mg": 1.81, "Ti": 5.44}, "method": "Learned potentials made this structure. NEP89 quenched the two films, and PET-MAD relaxed them, and then, with every mass set to 25 u, melted the middle of the stack at 5000 K, held it at 3200 K for 4.5 ps, cooled it to 1400 K in 9 ps and then to 100 K, and relaxed it. r²SCAN at 500 eV (PAW, Γ point, dipole correction) then relaxed it for up to 12 steps, towards 0.12 eV/Å. Atoms tagged 0 stayed where the potentials put them, and those tagged 2 moved as one body. The undoped stacks' and crystalline oxides' values were calculated beforehand in the DFT code, with the same PAW files. A threshold shift is the vacuum step of a blank, which is the same stack with a layer of HfO₂, less this stack's.", "check_against_measurements": "This method missed its check: for six elements, differences between mean shifts were 0.32 V off, where 0.25 was allowed and predicting no change gives 0.44. That supports a large change's direction, and not its size. The other quantities are unchecked. Measured with Ti alone, in other stacks: about +0.25 V for 1 nm of its oxide (Maeng et al., Applied Physics Letters 96, 082905, 2010).", "limits": "There is no silicon channel, gate metal or fixed charge, and the layer was put at the interface by hand. The potentials have no explicit long-range electrostatics. PET-MAD's energies favour large dipoles more than r²SCAN's do, so it probably exaggerates differences between layers. The slab's free faces can set its gap. The melt's height is fixed by an assumed volume for each oxide, which the added thickness mostly repeats.", "note": "This is one small glass. Its step scatters from glass to glass by 0.6 to 1.2 V, depending on the layer, so only the mean of many is a prediction. A state's shares are as the DFT code divides it among the atoms, and another division would give other shares.", "zero_of_the_shifts": "The blank only adds HfO₂ to HfO₂, which should shift nothing, yet its vacuum step lies 0.26 ± 0.05 V from that of the stack with no layer, for an unknown cause. So the zero of these shifts is unsure by about that much, and those from the blank were mostly more negative than the measured ones. This layer's mean shift is negative from the blank and positive from the stack with no layer, so the calculation doesn't show which way it moves a threshold.", "threshold_shift_of_all_cells_V": {"mean": -0.209, "standard_error": 0.064, "cells": 125, "mean_from_the_stack_with_no_layer": 0.057}, "r2SCAN": {"vacuum_step_hafnia_less_silica_eV": -0.376, "slab_gap_eV": 2.79, "highest_filled_state_shares": {"O": 0.96, "Si": 0.0, "Hf": 0.04, "Ti": 0.0, "Mg": 0.0}, "lowest_empty_state_shares": {"O": 0.22, "Si": 0.01, "Hf": 0.01, "Ti": 0.76, "Mg": 0.0}, "threshold_shift_V": -1.117, "largest_force_left_eV_per_angstrom": 0.135, "dopants": {"Mg": {"effective_coordination_number": 3.89, "oxygen_bond_angstrom": 2.035, "share_of_its_oxygens_on_Si": 0.12, "share_of_its_oxygens_on_Hf": 1.0}, "Ti": {"effective_coordination_number": 4.25, "oxygen_bond_angstrom": 1.877, "share_of_its_oxygens_on_Si": 0.29, "share_of_its_oxygens_on_Hf": 0.75}}, "Si_O_Si_bridges": 43, "oxygens_on_one_Si": 10, "O_O_bonds": 0}, "HSE06_on_that_structure": {"vacuum_step_hafnia_less_silica_eV": -0.425, "slab_gap_eV": 4.021}, "structure_from_the_learned_potentials": {"cell_angstrom": [10.5, 10.5, 29.0], "elements": "O Si Si O O Si Si O O Si O O Si O O O O O Si O O O O O O O O O Si O O Si O O O Si Si O O O Si O O O Si O O Si O O Si Si Si O Si O O O O Si O O Si Si Si O Si Si O O O O Hf Hf O Hf Hf O O O Hf Hf O O O O O O O O O O Hf O O O Hf Hf Hf O O O O O O Hf O Hf O O O O O O O O O Hf Hf Hf O O O Hf O O O Hf O O Hf Hf Hf O O Hf O O Hf O O Hf O Hf Ti O O Mg O O Ti Mg O O O Ti Ti O O O O O Ti O O Ti", "tags": "1000101111101001001100001010101011101111000010000101110001101010001001101211121122121222121222211212211122211212112222212111111212112122221111221111111111111111111111", "positions_angstrom": [[0.12, 10.453, 10.294], [2.773, 7.508, 6.298], [5.548, 6.995, 7.102], [3.584, 1.217, 8.043], [2.734, 1.432, 10.601], [3.217, 6.475, 8.808], [10.454, 6.498, 10.309], [1.791, 3.334, 12.042], [4.023, 9.839, 9.735], [3.51, 8.713, 10.817], [7.683, 2.629, 9.377], [2.497, 7.604, 7.897], [2.472, 1.873, 12.139], [8.548, 8.969, 6.14], [0.393, 4.509, 6.876], [10.277, 9.148, 12.515], [6.854, 7.806, 7.614], [10.115, 5.268, 9.239], [3.918, 0.967, 9.59], [3.686, 1.605, 13.127], [9.142, 8.653, 8.71], [6.147, 5.694, 6.34], [2.276, 0.732, 5.91], [8.913, 0.657, 7.677], [0.984, 5.758, 11.314], [10.33, 0.14, 5.532], [1.093, 0.961, 12.586], [8.212, 4.478, 7.584], [0.808, 10.076, 11.732], [4.796, 1.503, 5.76], [6.14, 6.582, 11.88], [2.027, 4.667, 6.83], [3.231, 7.184, 10.29], [7.766, 8.946, 12.308], [5.166, 1.935, 9.989], [0.05, 9.358, 9.13], [6.133, 3.17, 9.559], [2.186, 9.299, 11.544], [4.625, 8.749, 11.966], [8.885, 7.275, 18.501], [6.69, 4.342, 7.041], [7.545, 0.778, 5.416], [4.416, 7.71, 6.145], [2.776, 3.269, 6.42], [7.535, 0.168, 11.837], [5.593, 3.934, 8.183], [2.401, 5.958, 5.862], [9.656, 5.201, 7.692], [9.346, 6.672, 7.081], [7.021, 4.538, 13.279], [8.824, 0.057, 6.145], [3.607, 5.367, 13.722], [9.151, 8.004, 12.491], [0.623, 7.893, 9.77], [1.202, 10.078, 6.238], [2.55, 5.073, 8.318], [4.798, 6.534, 8.462], [9.182, 6.978, 11.231], [1.919, 5.303, 13.669], [6.364, 1.635, 6.173], [6.23, 4.24, 10.731], [6.475, 1.238, 7.756], [5.989, 4.985, 12.12], [3.366, 1.736, 6.527], [7.773, 1.135, 8.739], [0.888, 9.844, 7.828], [0.971, 4.652, 12.479], [8.456, 7.984, 7.406], [6.737, 3.186, 5.928], [9.516, 7.112, 13.841], [7.603, 0.212, 10.146], [1.851, 8.677, 5.644], [1.271, 3.875, 19.443], [4.62, 2.182, 23.158], [10.265, 8.676, 16.495], [9.744, 2.182, 16.788], [1.771, 4.471, 15.883], [2.869, 1.033, 23.582], [10.008, 4.265, 13.037], [3.277, 10.301, 15.091], [2.867, 10.099, 22.055], [6.373, 10.098, 22.053], [8.478, 3.738, 17.798], [4.62, 3.435, 21.576], [10.112, 2.197, 19.46], [6.372, 8.725, 23.523], [9.87, 8.724, 23.534], [8.131, 8.687, 21.571], [8.205, 0.98, 17.606], [2.868, 6.286, 23.583], [3.782, 7.278, 19.233], [4.62, 0.71, 21.767], [9.868, 4.844, 22.059], [8.12, 5.962, 21.763], [6.371, 1.033, 23.581], [1.506, 8.595, 14.55], [9.021, 9.149, 17.985], [4.62, 7.432, 23.155], [1.03, 0.723, 19.307], [1.112, 8.686, 21.571], [8.122, 3.437, 21.574], [10.088, 5.677, 15.932], [1.053, 6.02, 18.543], [5.125, 10.142, 18.206], [1.119, 0.713, 21.766], [2.866, 4.846, 22.061], [4.618, 5.96, 21.768], [9.57, 5.53, 18.03], [0.601, 3.71, 17.462], [6.371, 3.474, 23.529], [9.776, 4.676, 19.895], [8.122, 0.713, 21.763], [2.68, 10.059, 19.861], [7.304, 8.78, 16.925], [1.119, 3.435, 21.579], [2.866, 8.725, 23.523], [6.37, 6.284, 23.582], [8.122, 2.18, 23.156], [6.37, 4.846, 22.058], [8.076, 2.944, 19.573], [4.621, 8.685, 21.571], [9.925, 0.85, 15.164], [2.46, 2.253, 19.278], [8.314, 5.26, 14.608], [5.244, 3.012, 17.525], [9.943, 9.938, 19.64], [6.362, 4.414, 19.864], [8.121, 7.432, 23.154], [8.758, 3.222, 15.142], [9.866, 3.472, 23.533], [6.151, 1.156, 17.458], [3.434, 8.269, 15.339], [1.116, 7.433, 23.155], [6.35, 1.855, 19.488], [9.867, 6.281, 23.583], [9.87, 10.094, 22.056], [9.87, 1.029, 23.584], [1.117, 5.961, 21.767], [4.689, 3.384, 19.46], [0.985, 2.902, 14.972], [5.373, 8.913, 14.676], [9.835, 2.206, 13.742], [2.87, 3.475, 23.534], [1.119, 2.179, 23.161], [5.942, 8.015, 12.965], [1.992, 6.607, 15.998], [6.148, 0.334, 12.649], [5.089, 4.774, 16.525], [7.119, 5.662, 16.231], [3.767, 4.467, 15.057], [4.826, 0.427, 14.143], [1.177, 10.409, 15.599], [4.77, 6.994, 16.52], [8.684, 1.133, 12.442], [3.06, 4.652, 19.998], [6.454, 7.516, 15.975], [2.709, 6.55, 17.96], [5.717, 1.169, 15.462], [2.781, 8.599, 17.354], [7.085, 7.105, 14.248], [0.71, 0.742, 17.364], [3.199, 4.817, 17.468], [0.342, 7.46, 15.305], [4.418, 4.699, 12.504], [4.028, 6.914, 13.839], [3.8, 9.056, 18.839]]}, "structure_after_r2SCAN": {"cell_angstrom": [10.5, 10.5, 29.0], "elements": "O Si Si O O Si Si O O Si O O Si O O O O O Si O O O O O O O O O Si O O Si O O O Si Si O O O Si O O O Si O O Si O O Si Si Si O Si O O O O Si O O Si Si Si O Si Si O O O O Hf Hf O Hf Hf O O O Hf Hf O O O O O O O O O O Hf O O O Hf Hf Hf O O O O O O Hf O Hf O O O O O O O O O Hf Hf Hf O O O Hf O O O Hf O O Hf Hf Hf O O Hf O O Hf O O Hf O Hf Ti O O Mg O O Ti Mg O O O Ti Ti O O O O O Ti O O Ti", "tags": "1000101111101001001100001010101011101111000010000101110001101010001001101211121122121222121222211212211122211212112222212111111212112122221111221111111111111111111111", "positions_angstrom": [[0.145, 10.471, 10.27], [2.773, 7.508, 6.298], [5.548, 6.995, 7.102], [3.584, 1.217, 8.043], [2.767, 1.413, 10.584], [3.217, 6.475, 8.808], [10.465, 6.514, 10.278], [1.812, 3.353, 11.901], [4.073, 9.832, 9.688], [3.557, 8.726, 10.785], [7.712, 2.628, 9.351], [2.497, 7.604, 7.897], [2.506, 1.9, 12.111], [8.548, 8.969, 6.14], [0.393, 4.509, 6.876], [10.331, 9.168, 12.483], [6.854, 7.806, 7.614], [10.115, 5.268, 9.239], [3.95, 0.96, 9.578], [3.715, 1.628, 13.097], [9.142, 8.653, 8.71], [6.147, 5.694, 6.34], [2.276, 0.732, 5.91], [8.913, 0.657, 7.677], [1.048, 5.787, 11.219], [10.33, 0.14, 5.532], [1.149, 0.962, 12.553], [8.212, 4.478, 7.584], [0.858, 10.089, 11.692], [4.796, 1.503, 5.76], [6.175, 6.572, 11.791], [2.027, 4.667, 6.83], [3.259, 7.192, 10.284], [7.802, 8.968, 12.287], [5.195, 1.931, 9.977], [0.05, 9.358, 9.13], [6.16, 3.16, 9.54], [2.223, 9.305, 11.492], [4.669, 8.791, 11.934], [8.84, 7.26, 18.503], [6.69, 4.342, 7.041], [7.545, 0.778, 5.416], [4.416, 7.71, 6.145], [2.776, 3.269, 6.42], [7.581, 0.168, 11.802], [5.593, 3.934, 8.183], [2.401, 5.958, 5.862], [9.656, 5.201, 7.692], [9.346, 6.672, 7.081], [7.059, 4.519, 13.232], [8.824, 0.057, 6.145], [3.657, 5.384, 13.601], [9.186, 8.046, 12.454], [0.637, 7.903, 9.741], [1.202, 10.078, 6.238], [2.55, 5.073, 8.318], [4.798, 6.534, 8.462], [9.207, 6.996, 11.21], [1.977, 5.379, 13.53], [6.364, 1.635, 6.173], [6.314, 4.236, 10.686], [6.475, 1.238, 7.756], [6.045, 4.981, 12.063], [3.366, 1.736, 6.527], [7.773, 1.135, 8.739], [0.888, 9.844, 7.828], [1.033, 4.679, 12.376], [8.456, 7.984, 7.406], [6.737, 3.186, 5.928], [9.59, 7.151, 13.78], [7.62, 0.197, 10.112], [1.851, 8.677, 5.644], [1.079, 3.892, 19.202], [4.476, 2.229, 22.89], [10.305, 8.469, 16.472], [9.659, 2.116, 16.743], [1.755, 4.425, 15.71], [2.725, 1.081, 23.314], [10.046, 4.353, 12.921], [3.398, 10.279, 15.083], [2.723, 10.147, 21.787], [6.229, 10.145, 21.785], [8.376, 3.724, 17.565], [4.476, 3.482, 21.308], [10.045, 2.214, 19.127], [6.228, 8.772, 23.255], [9.726, 8.771, 23.266], [7.987, 8.734, 21.304], [8.118, 1.001, 17.545], [2.724, 6.333, 23.316], [3.808, 7.115, 19.19], [4.476, 0.758, 21.5], [9.724, 4.891, 21.791], [7.976, 6.01, 21.496], [6.227, 1.08, 23.313], [1.65, 8.619, 14.527], [9.039, 9.071, 17.912], [4.476, 7.48, 22.887], [0.998, 0.738, 19.131], [0.968, 8.734, 21.304], [7.978, 3.484, 21.307], [10.377, 5.558, 15.656], [0.971, 5.942, 18.262], [5.193, 9.954, 18.226], [0.975, 0.761, 21.498], [2.722, 4.893, 21.794], [4.474, 6.007, 21.501], [9.414, 5.566, 17.709], [0.578, 3.601, 17.204], [6.227, 3.522, 23.262], [9.623, 4.695, 19.603], [7.978, 0.761, 21.495], [2.613, 10.037, 19.63], [7.366, 8.9, 16.783], [0.975, 3.482, 21.311], [2.722, 8.773, 23.255], [6.226, 6.332, 23.314], [7.978, 2.228, 22.889], [6.226, 4.894, 21.79], [7.873, 2.983, 19.335], [4.477, 8.732, 21.304], [9.99, 0.876, 15.051], [2.416, 2.288, 19.11], [8.537, 5.268, 14.373], [5.153, 2.878, 17.318], [9.88, 9.999, 19.502], [6.205, 4.396, 19.564], [7.977, 7.48, 22.886], [8.878, 3.253, 15.02], [9.722, 3.52, 23.265], [6.093, 1.026, 17.391], [3.574, 8.245, 15.346], [0.972, 7.481, 22.888], [6.2, 1.822, 19.323], [9.723, 6.328, 23.316], [9.726, 10.142, 21.789], [9.726, 1.077, 23.316], [0.973, 6.008, 21.5], [4.44, 3.388, 19.183], [1.174, 2.904, 14.628], [5.476, 8.903, 14.61], [9.92, 2.213, 13.642], [2.726, 3.522, 23.266], [0.975, 2.227, 22.893], [5.928, 7.953, 12.935], [2.179, 6.577, 15.9], [6.193, 0.389, 12.578], [4.987, 4.647, 16.384], [7.828, 5.929, 16.223], [3.785, 4.44, 14.892], [4.907, 0.422, 14.063], [1.339, 10.522, 15.402], [5.074, 6.793, 16.357], [8.756, 1.124, 12.356], [2.86, 4.739, 19.737], [6.697, 7.472, 15.894], [2.713, 6.42, 17.928], [5.826, 1.135, 15.352], [2.981, 8.446, 17.324], [7.123, 7.001, 14.132], [0.697, 0.645, 17.203], [3.246, 4.697, 17.354], [0.51, 7.425, 15.229], [4.456, 4.707, 12.382], [4.139, 6.915, 13.754], [3.875, 8.92, 18.921]]}, "run_times": ["melt and quench of 2 cells with the learned potential PET-MAD, 64 runs (166 atoms): 2,293 to 5,733 s each on 4 vCPUs (AMD EPYC, Intel Xeon).", "r²SCAN relaxation, 127 runs (166 atoms): 90 to 1,188 s each on 16 vCPUs (AMD EPYC, Intel Xeon).", "HSE06 single point, 4 runs (166 atoms): 429 to 590 s each on 16 vCPUs (AMD EPYC)."]}